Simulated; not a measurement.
{"formula": "Cr2AlC", "space_group": "P6_3/mmc", "property": "the elastic constants, and the bulk, shear and Young's moduli, in HSE06", "method": {"name": "small strains in HSE06, starting from the crystal as relaxed in HSE06", "program": "dft", "run_in": "HSE06", "in_general": "The crystal is relaxed in HSE06, with D3 dispersion if its ground state is in HSE06+D3 or has layers, chains or molecules, and strained slightly along each independent direction, in its magnetic order. Each cell's atoms are relaxed on a coarse k-mesh, and r²SCAN's change of stress on a fine one corrects for that, except in magnetic, correlated or nearly gapless insulators. The moduli are Hill's means at 0 K. The DFT code relaxes the crystal and each strained cell's atoms, and gives the stresses. Our own scripts combine them and fit the constants.", "caveats": ["Those differ slightly, which adds to the error of any difference between the runs, and can by itself fail a check."]}, "caution": "Some of these results are doubtful; see the notes after them.", "structure": {"cell": {"a": 2.883, "c": 13.028}, "sites": [["Cr", "4f", "1/3", "2/3", 0.587], ["Al", "2c", "1/3", "2/3", 0.25], ["C", "2a", 0, 0, 0]], "relaxed_in": "HSE06", "starting_structure": "a calculated one from the Materials Project"}, "values": {"bulk_modulus_in_HSE06_in_GPa": null, "shear_modulus_in_HSE06_in_GPa": null, "Young's_modulus_in_HSE06_in_GPa": null}, "notes_on_the_results": {"notes": ["There are no reliable elastic constants in HSE06. A strained cell lies 0.9 meV per atom higher than it would if its stress were linear in the strain, so the stresses give no reliable elastic constants. That can happen where a strain lets an open shell's orbitals or spins settle into another state, or where the crystal is near an instability.", "A linear fit to the stresses all the same gives, in GPa, C₁₁ = 185, C₁₂ = −33.3, C₁₃ = 15.7, C₃₃ = 234, C₄₄ = 110 (atoms relaxed under strains of about 2%, x along a and y in the plane of a and b, averaged over magnetic domains). Hill's mean of those gives a bulk modulus of 64.7 GPa and a shear modulus of 105 GPa. These numbers may be far off, and don't count as results."]}, "run_times": {"this_calculation": ["r²SCAN relaxation in a fixed cell for the elastic constants, 7 runs (16 atoms, 1,200 k-points, spin-polarised, 5 steps): 6.3 to 14 min each on 16 vCPUs, summing to 68 min.", "HSE06 relaxation in a fixed cell for the elastic constants, 7 runs (16 atoms, 32 k-points, spin-polarised): from 8.9 min (7 steps) to 23 min (6 steps) on 16 vCPUs, summing to 1.8 h.", "r²SCAN single point for the elastic constants, 13 runs (16 atoms, spin-polarised): from 19 s (32 k-points) to 44 s (64 k-points) on 4 vCPUs (Intel Xeon), summing to 7.0 min.", "r²SCAN single point for the elastic constants, 7 runs (16 atoms, 1,200 k-points, spin-polarised): 30 s to 2.8 min each on 16 vCPUs, summing to 11 min.", "HSE06 single point for the elastic constants, 6 runs (16 atoms, 64 k-points, spin-polarised): 3.0 to 8.1 min each on 16 vCPUs, summing to 31 min.", "Together these used 58 vCPU-hours."]}}